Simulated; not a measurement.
{"series": "Ions by the loss of F from HfCp₄₋ₙFₙ, in the gas", "what_changes": "the number of Cp ligands that F replaces, n", "about": "These values are gathered from the members' own records, and the series may have further members that aren't given here. A pair of members is compared in the methods that have both. The methods disagree on it if two put it in opposite orders, each by more than any stated margin, and it's otherwise too close to tell if one is within that margin. Signs are counted likewise. A percentage is null where the mean size is within the margin. Agreement between methods doesn't show that they're right.", "quantities": [{"quantity": "the threshold at 0 K of dissociative attachment, with the electron on what is lost, in eV", "methods_and_checks": ["A threshold is the least energy that an electron has to bring for the parts at rest, with no barrier or resonance calculated, and a negative one means that the step gives out energy. Single points in PySCF, in a triple-zeta basis with diffuse functions (quadruple zeta for CCSD(T)), on ωB97X-D3(BJ) structures, with a shared spin–orbit shift and, unless the value is vertical, zero-point energy. A member may never have been made. Each ion has the lowest form that any start reached. Other isomers weren't searched for, and may lie lower. Thresholds of attachment aren't checked against measurements."], "members": [{"member": "e⁻ + HfCp2F2 → HfCp2F + F⁻", "ωB97M-V": 2.94, "PBE0-D3(BJ)": 2.85, "r²SCAN-D4": 2.96, "B2GP-PLYP-D3(BJ)": 2.92}, {"member": "e⁻ + HfCpF3 → HfCpF2 + F⁻", "ωB97M-V": 3.42, "PBE0-D3(BJ)": 3.35, "r²SCAN-D4": 3.44, "B2GP-PLYP-D3(BJ)": 3.39}, {"member": "e⁻ + HfF4 → HfF3 + F⁻", "ωB97M-V": 3.6, "PBE0-D3(BJ)": 3.54, "r²SCAN-D4": 3.62, "B2GP-PLYP-D3(BJ)": 3.56, "CCSD(T)": 3.61}], "agreement": {"margin": 0.05, "all methods": {"on_each_member's_sign": {"agree": 3, "disagree": 0}, "on_each_pair's_order": {"agree": 3, "disagree": 0}}, "PBE0-D3(BJ) against ωB97M-V": {"on_each_member's_sign": {"agree": 3, "disagree": 0}, "on_each_pair's_order": {"agree": 3, "disagree": 0}, "mean_difference": -0.0733, "mean_absolute_difference_as_percent_of_the_mean_size": 2.2, "mean_absolute_difference_in_changes_between_members_as_percent_of_their_mean_size": 4.5}, "r²SCAN-D4 against ωB97M-V": {"on_each_member's_sign": {"agree": 3, "disagree": 0}, "on_each_pair's_order": {"agree": 3, "disagree": 0}, "mean_difference": 0.02, "mean_absolute_difference_as_percent_of_the_mean_size": 0.6, "mean_absolute_difference_in_changes_between_members_as_percent_of_their_mean_size": 0.0}, "B2GP-PLYP-D3(BJ) against ωB97M-V": {"on_each_member's_sign": {"agree": 3, "disagree": 0}, "on_each_pair's_order": {"agree": 3, "disagree": 0}, "mean_difference": -0.03, "mean_absolute_difference_as_percent_of_the_mean_size": 0.9, "mean_absolute_difference_in_changes_between_members_as_percent_of_their_mean_size": 3.0}}}, {"quantity": "the threshold at 0 K of dissociative ionisation, in eV", "methods_and_checks": ["A threshold is the least energy that an electron has to bring for the parts at rest, with no barrier or resonance calculated, and a negative one means that the step gives out energy. Single points in PySCF, in a triple-zeta basis with diffuse functions (quadruple zeta for CCSD(T)), on ωB97X-D3(BJ) structures, with a shared spin–orbit shift and, unless the value is vertical, zero-point energy. A member may never have been made. Each ion has the lowest form that any start reached. Other isomers weren't searched for, and may lie lower. The check that follows covers only the members that are marked as within it. On 16 measured thresholds of dissociative ionisation (of halomethanes, three hydrides and three carbonyls), ωB97M-V is off by a mean of 0.25 eV (2.1%), which passes the limit of 3% that was set beforehand, as do its trends."], "members": [{"member": "e⁻ + HfCp2F2 → HfCp2F⁺ + F + 2 e⁻", "ωB97M-V": 12.06, "PBE0-D3(BJ)": 11.89, "r²SCAN-D4": 12.17, "B2GP-PLYP-D3(BJ)": 12.05}, {"member": "e⁻ + HfCpF3 → HfCpF2⁺ + F + 2 e⁻", "ωB97M-V": 13.44, "PBE0-D3(BJ)": 13.31, "r²SCAN-D4": 13.54, "B2GP-PLYP-D3(BJ)": 13.47}, {"member": "e⁻ + HfF4 → HfF3⁺ + F + 2 e⁻", "ωB97M-V": 14.93, "PBE0-D3(BJ)": 14.81, "r²SCAN-D4": 14.95, "B2GP-PLYP-D3(BJ)": 14.97, "CCSD(T)": 14.98}], "agreement": {"margin": 0.05, "all methods": {"on_each_member's_sign": {"agree": 3, "disagree": 0}, "on_each_pair's_order": {"agree": 3, "disagree": 0}}, "PBE0-D3(BJ) against ωB97M-V": {"on_each_member's_sign": {"agree": 3, "disagree": 0}, "on_each_pair's_order": {"agree": 3, "disagree": 0}, "mean_difference": -0.14, "mean_absolute_difference_as_percent_of_the_mean_size": 1.0, "mean_absolute_difference_in_changes_between_members_as_percent_of_their_mean_size": 1.7}, "r²SCAN-D4 against ωB97M-V": {"on_each_member's_sign": {"agree": 3, "disagree": 0}, "on_each_pair's_order": {"agree": 3, "disagree": 0}, "mean_difference": 0.0767, "mean_absolute_difference_as_percent_of_the_mean_size": 0.6, "mean_absolute_difference_in_changes_between_members_as_percent_of_their_mean_size": 3.1}, "B2GP-PLYP-D3(BJ) against ωB97M-V": {"on_each_member's_sign": {"agree": 3, "disagree": 0}, "on_each_pair's_order": {"agree": 3, "disagree": 0}, "mean_difference": 0.02, "mean_absolute_difference_as_percent_of_the_mean_size": 0.2, "mean_absolute_difference_in_changes_between_members_as_percent_of_their_mean_size": 1.7}}}, {"quantity": "the threshold at 0 K of dissociative attachment, with the electron on what remains, in eV", "methods_and_checks": ["A threshold is the least energy that an electron has to bring for the parts at rest, with no barrier or resonance calculated, and a negative one means that the step gives out energy. Single points in PySCF, in a triple-zeta basis with diffuse functions (quadruple zeta for CCSD(T)), on ωB97X-D3(BJ) structures, with a shared spin–orbit shift and, unless the value is vertical, zero-point energy. A member may never have been made. Each ion has the lowest form that any start reached. Other isomers weren't searched for, and may lie lower. Thresholds of attachment aren't checked against measurements."], "members": [{"member": "e⁻ + HfCp2F2 → HfCp2F⁻ + F", "ωB97M-V": 6.16, "PBE0-D3(BJ)": 5.93, "r²SCAN-D4": 6.08, "B2GP-PLYP-D3(BJ)": 6.03}, {"member": "e⁻ + HfCpF3 → HfCpF2⁻ + F", "ωB97M-V": 6.29, "PBE0-D3(BJ)": 6.14, "r²SCAN-D4": 6.32, "B2GP-PLYP-D3(BJ)": 6.19}, {"member": "e⁻ + HfF4 → HfF3⁻ + F", "ωB97M-V": 5.7, "PBE0-D3(BJ)": 5.64, "r²SCAN-D4": 5.88, "B2GP-PLYP-D3(BJ)": 5.69, "CCSD(T)": 5.63}], "agreement": {"margin": 0.05, "all methods": {"on_each_member's_sign": {"agree": 3, "disagree": 0}, "on_each_pair's_order": {"agree": 3, "disagree": 0}}, "PBE0-D3(BJ) against ωB97M-V": {"on_each_member's_sign": {"agree": 3, "disagree": 0}, "on_each_pair's_order": {"agree": 3, "disagree": 0}, "mean_difference": -0.147, "mean_absolute_difference_as_percent_of_the_mean_size": 2.4, "mean_absolute_difference_in_changes_between_members_as_percent_of_their_mean_size": 28.8}, "r²SCAN-D4 against ωB97M-V": {"on_each_member's_sign": {"agree": 3, "disagree": 0}, "on_each_pair's_order": {"agree": 3, "disagree": 0}, "mean_difference": 0.0433, "mean_absolute_difference_as_percent_of_the_mean_size": 1.6, "mean_absolute_difference_in_changes_between_members_as_percent_of_their_mean_size": 44.1}, "B2GP-PLYP-D3(BJ) against ωB97M-V": {"on_each_member's_sign": {"agree": 3, "disagree": 0}, "on_each_pair's_order": {"agree": 3, "disagree": 0}, "mean_difference": -0.08, "mean_absolute_difference_as_percent_of_the_mean_size": 1.3, "mean_absolute_difference_in_changes_between_members_as_percent_of_their_mean_size": 20.3}}}]}